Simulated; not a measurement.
{"formula": "CaMnO3", "space_group": "Cmcm", "property": "altermagnetism and spin splitting", "method": {"name": "r²SCAN+U (U = 1.7 eV on Mn)", "program": "dft", "known_error": "Its classing of a given order agreed with a second analysis for all 137 antiferromagnets in our tests, so it is as sure as the calculated order and structure."}, "notes": ["These values belong to the calculated collinear order, which may well not be the real one, and another order would have others.", "The remaining notes are on the crystal's structure and ground state.", "In our tests on oxides, the gap in r²SCAN with a U missed measured ones by 0.5 eV on average, and was about as often too wide as too narrow.", "r²SCAN+U can choose the wrong magnetic order, or give one to a crystal that really has none."], "caution": "Some of these results are doubtful; see the notes after them.", "structure": {"cell": {"a": 7.403, "b": 7.466, "c": 7.461}, "sites": [["Ca", "4c", 0, 0.0133, 0.25], ["Ca", "4c", 0, 0.5148, 0.25], ["Mn", "8d", 0.25, 0.25, 0], ["O", "8e", 0.2088, 0, 0], ["O", "8f", 0, 0.2891, 0.0409], ["O", "8g", 0.208, 0.7483, 0.25]], "relaxed_in": "r²SCAN+U (U = 1.7 eV on Mn)", "starting_structure": "a calculated one from the Open Quantum Materials Database"}, "values": {"is_altermagnet": false, "largest_spin_moment_within_a_sphere_μB": 2.53, "best_other_order_less_best_altermagnet_meV_per_magnetic_atom": -0.4}, "measured": ["Measured on CaMnO3 (orthorhombic perovskite, Pnma): ordered moment 2.75 μB (for Mn).", "Measured on CaMnO3 (perovskite, Pnma): ordered moment 2.7 μB (for Mn, 97% of Mn as Mn4+)."], "ground_state": {"method": "r²SCAN+U", "program": "dft", "energy_above_hull_meV_per_atom": 21, "magnetic_order": "antiferromagnetic"}, "notes_on_the_results": {"notes": ["In the calculated order, spins are parallel out to 3.70 Å, and opposed in all of the Mn–Mn pairs at 3.73 Å and in all at 5.26 Å. The real crystal's pattern can be another.", "It isn't an altermagnet, since a translation takes one spin's atoms to the other's, which makes the two spins' bands the same at every k-point. Of the orders that were searched, the best altermagnet lies within 0.5 meV per Mn of it, which is too close to rank. That compares the best order of each sort on the structure and k-points of the search's rougher runs, and so leaves out what each gains by relaxing.", "The remaining notes are on the crystal's structure and ground state.", "Another structure of this formula, one from the Materials Project in space group Pnma, lies 9 meV per atom below the crystal."]}}